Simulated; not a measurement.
{"film": "amorphous In–Ga oxide (In:Ga = 1:1)", "defect": "an oxygen vacancy", "method": "Plane-wave PAW DFT in VASP 6.6.1, with the potentials In_d, Ga_d_GW, Zn, O and H, at 450 eV, in a periodic amorphous cell of about 72 metal atoms, made self-consistent at the one k-point (¼, ¼, ¼). Each run begins with a rough one in PBEsol, which in a charged cell gives a BRMIX warning, as it starts from neutral atoms. Every run is a single point at a structure that r²SCAN relaxed in our DFT code, in a cell that a learned potential had quenched. A defect's structure is a minimum from a search about one site. It needn't be the lowest there, nor its charge the stable one. The cell has one defect for about 100 O, and a uniform background cancels any charge. Its O are matched to the perfect film's by the least movement, which also names any vacant site, and a distance from the defect is from the nearest of that site and its H. The O K edge is the absorption of X-rays by one O's 1s electron, in the dipole approximation, as the mean of three polarisations. The cell is made self-consistent, without spin, with a whole 1s electron or half of one taken from that O and from the cell, in the meta-GGA r²SCAN or LAK. With that density held, the empty levels are found at four special k-points. A line's energy is its level, plus the cost in total energy of the whole hole in the same functional, plus one constant for each method, which puts crystalline ZnO's highest peak at 537.6 eV, the median of seven published spectra, which span 1.1 eV. Lines are Gaussians, 1 eV wide at half height, and there are no vibrations or excitations of a second electron. Everything is for 528 to 548 eV. The edge is where the cross-section first reaches 0.25 Mb, the mean energy is weighted by it, and a peak is a maximum that stands out by 3% of the highest. An initial-state shift is the depth of r²SCAN's 1s level with no hole, less the mean in the perfect cell. For that, the levels of the half of the atoms that lie furthest from the defect are aligned with the perfect cell's. The O is the hydroxyl's, or at a vacancy the one within 4 Å whose level the vacancy changes most, up or down. It's compared with the O at the same site of the perfect film. A film's spectrum would be the mean over all its O. The initial-state shifts aren't corrected for the charged defect's periodic images or background. In, Ga and Zn count as bonded to O within 2.65, 2.35 and 2.5 Å, and to H within 2.45, 2.2 and 2.25, and H to O within 1.3.", "film's_making": "The film is modelled by 8 cubic, periodic and stoichiometric cells of 180 atoms, with no surface and no hydrogen of their own. A learned potential cooled each from a melt, at 10 K/ps from 1,900 to 700 K, at no pressure. r²SCAN relaxed the cells to zero pressure, though a cube keeps a shear stress of about 1 GPa, and aged them: it put a vacancy (neutral, and +2) or a proton at each O, or a hydride beside each metal atom, relaxed, undid that and relaxed again, and kept any form that was over 0.04 eV lower with no O–O or metal–metal bond. A wider search can still find lower ones. A sputtered or ALD film isn't made so, and its structure may differ.", "known_errors": "At three sites in r²SCAN with a whole hole, a 3×3×3 mesh in place of the four k-points changed the cross-section by 1% on average, and moved the edge and peaks by at most 0.1 eV, though a faint peak can come or go. No larger cell was tried, and no second code has repeated a spectrum.", "lab_check": "Six measured peaks of crystalline β-Ga₂O₃, In₂O₃ and Mg(OH)₂ were compared with our nearest ones. On the scale that we had fixed beforehand, from the highest peaks of ZnO and MgO, r²SCAN's with a whole hole were 1.0 eV off on average, or 30% of the peaks' spacing, which misses our bar of 15%. That matched different peaks of MgO, so after seeing the spectra we set the scale here on ZnO alone. On it the miss is 0.5 eV (15%) with a whole hole in either functional, which is no fresh test. Half a hole does as well on the oxides, but gives no separate first peak in the hydroxide. The heights weren't checked, and we found no measured spectrum of a film like these or of a defect.", "series": "O K edges: oxygen vacancies in amorphous In–Ga oxide (In:Ga = 1:1)", "cell": {"name": "cell 3, site 111", "atoms_with_no_defect": "In36 Ga36 O108", "side_Å": 13.2, "film's_density_g/cm³": 6.02}, "charge": "+2", "metals_about_the_vacant_site_in_the_perfect_film": "InGa2", "atoms_within_4_Å_of_the_defect_or_described_below,_by_their_numbers_in_this_cell,_xyz_in_Å": "the vacant site: 0.00 0.00 0.00; O 131: 0.99 -0.92 -1.06; Ga 66: -0.15 -1.86 0.05; O 165: -0.87 -1.00 1.52; In 13: -1.34 0.93 1.83; Ga 54: 0.63 0.03 -2.58; O 113: -2.82 0.70 0.27; O 167: 1.58 1.53 -2.09; O 152: -1.34 2.80 0.51; O 79: -1.48 -2.65 -0.90; O 83: 0.89 -2.78 1.25; O 94: 0.39 1.94 2.50; In 10: 0.70 3.27 0.72; O 164: 2.58 2.16 0.67; Ga 44: 3.08 1.36 -0.94; O 173: -0.93 0.11 -3.43; Ga 59: 0.05 -2.28 2.81; In 31: 2.73 -2.00 -1.63; Ga 52: -2.92 2.39 -0.49", "about_this_form": ["The film doesn't go back once this defect is undone, so its changes include a lasting rearrangement."], "O": "atom 94", "is": "the most changed O within 4 Å", "neighbours_(and_how_many_O_each_metal_has)": "In at 2.09 Å (6 O), In at 2.11 Å (6 O), In at 2.24 Å (5 O), In at 2.26 Å (6 O)", "from_the_defect_Å": 3.19, "in_the_perfect_film": "In at 2.03 Å (6 O), In at 2.07 Å (6 O), In at 2.14 Å (6 O)", "moved_from_there_Å": 0.65, "initial-state_shift_in_r²SCAN_eV": 0.25, "of_which_the_change_from_the_perfect_film_eV": 0.62, "absorption_in_the_perfect_film": {"cross-section_in_Mb_at_every_0.5_eV_from_528_eV": {"r²SCAN, whole hole": "0.00 0.00 0.00 0.00 0.01 0.03 0.09 0.23 0.47 0.69 0.86 1.03 1.01 0.78 0.61 0.52 0.49 0.54 0.63 0.65 0.69 0.77 0.76 0.69 0.62 0.58 0.57 0.55 0.48 0.41 0.35 0.29 0.26 0.23 0.19 0.19 0.21 0.21 0.23 0.24 0.27", "r²SCAN, half a hole": "0.00 0.00 0.00 0.01 0.03 0.07 0.15 0.29 0.43 0.55 0.77 1.10 1.18 0.96 0.70 0.57 0.56 0.64 0.68 0.72 0.85 0.92 0.92 0.88 0.80 0.78 0.81 0.73 0.59 0.51 0.44 0.38 0.31 0.25 0.23 0.24 0.24 0.25 0.25 0.27 0.30", "LAK, whole hole": "0.00 0.00 0.00 0.00 0.01 0.03 0.10 0.24 0.48 0.67 0.82 1.00 1.02 0.82 0.63 0.51 0.47 0.52 0.61 0.63 0.66 0.73 0.71 0.65 0.59 0.57 0.57 0.55 0.47 0.41 0.34 0.27 0.25 0.22 0.19 0.19 0.21 0.21 0.23 0.24 0.27"}, "peaks_in_eV_(and_Mb)": {"r²SCAN, whole hole": "533.7 (1.06), 538.6 (0.78)", "r²SCAN, half a hole": "533.8 (1.19), 538.7 (0.93)", "LAK, whole hole": "533.8 (1.05), 538.6 (0.73)"}, "edge_eV": {"r²SCAN, whole hole": 531.55, "r²SCAN, half a hole": 531.37, "LAK, whole hole": 531.51}, "mean_energy_eV": {"r²SCAN, whole hole": 538.0, "r²SCAN, half a hole": 538.23, "LAK, whole hole": 537.97}}, "absorption_with_the_defect": {"cross-section_in_Mb_at_every_0.5_eV_from_528_eV": {"r²SCAN, whole hole": "0.00 0.00 0.00 0.00 0.00 0.01 0.04 0.15 0.42 0.78 0.92 0.84 0.82 0.79 0.77 0.77 0.72 0.65 0.61 0.58 0.55 0.60 0.71 0.74 0.70 0.67 0.62 0.54 0.50 0.45 0.38 0.33 0.31 0.29 0.26 0.25 0.25 0.26 0.26 0.29 0.35", "r²SCAN, half a hole": "0.00 0.00 0.00 0.00 0.01 0.03 0.09 0.22 0.45 0.71 0.83 0.89 0.93 0.90 0.86 0.86 0.82 0.78 0.76 0.67 0.65 0.74 0.83 0.87 0.89 0.83 0.77 0.73 0.68 0.59 0.49 0.43 0.39 0.34 0.31 0.29 0.29 0.27 0.30 0.35 0.38", "LAK, whole hole": "0.00 0.00 0.00 0.00 0.00 0.02 0.06 0.19 0.46 0.76 0.84 0.78 0.79 0.80 0.82 0.80 0.69 0.58 0.53 0.54 0.53 0.59 0.68 0.72 0.69 0.65 0.60 0.53 0.47 0.42 0.37 0.32 0.30 0.28 0.25 0.24 0.24 0.26 0.27 0.31 0.36"}, "peaks_in_eV_(and_Mb)": {"r²SCAN, whole hole": "532.9 (0.92), 539.4 (0.74)", "r²SCAN, half a hole": "533.9 (0.93), 539.9 (0.89)", "LAK, whole hole": "532.9 (0.84), 535.1 (0.83), 539.5 (0.72)"}, "edge_eV": {"r²SCAN, whole hole": 531.73, "r²SCAN, half a hole": 531.58, "LAK, whole hole": 531.64}, "mean_energy_eV": {"r²SCAN, whole hole": 538.28, "r²SCAN, half a hole": 538.5, "LAK, whole hole": 538.28}}, "change_from_the_perfect_film_eV": {"edge": {"r²SCAN, whole hole": 0.17, "r²SCAN, half a hole": 0.22, "LAK, whole hole": 0.12}, "mean energy": {"r²SCAN, whole hole": 0.28, "r²SCAN, half a hole": 0.27, "LAK, whole hole": 0.31}}, "run_times": ["r²SCAN ground state, with core levels and field gradients, in VASP, 2 runs (179 to 180 atoms): 501 to 673 s each on 16 vCPUs (AMD EPYC, Intel Xeon).", "r²SCAN single point with a core hole, and its absorption at that density, in VASP, 2 runs (179 to 180 atoms): 2,012 to 2,194 s each on 16 vCPUs (Intel Xeon).", "r²SCAN single point with half a core hole, and its absorption at that density, in VASP, 2 runs (179 to 180 atoms): 2,002 to 2,949 s each on 16 vCPUs (AMD EPYC, Intel Xeon).", "LAK single point with a core hole, and its absorption at that density, in VASP, 2 runs (179 to 180 atoms): 2,597 to 3,335 s each on 16 vCPUs (AMD EPYC).", "LAK ground state, with core levels and field gradients, in VASP, 2 runs (179 to 180 atoms): 693 to 887 s each on 16 vCPUs (AMD EPYC, Intel Xeon)."]}